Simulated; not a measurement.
{"formula": "Mn3GeBr8", "space_group": "R-3m", "property": "magnetic ordering temperature, exchange couplings and magnons", "method": {"name": "r²SCAN+U+rVV10 (U = 1.7 eV on Mn) fit to collinear orders' energies, with a classical Monte Carlo", "program": "The DFT code and UppASD 6.0.2", "known_error": "On oxides and fluorides with a U it was mostly too low, and came within a quarter of the measured ordering temperature for 7 of 9 in our first test but only 1 of 11 in a second, where it gave 0.1 to 2 times the measured one, and it was far too high for a ferromagnetic iodide."}, "notes": ["These values belong to the calculated collinear order, which may well not be the real one, and another order would have others.", "The couplings are from the energies of collinear orders, with the relaxed crystal held. 14 runs were made, in cells of up to 24 atoms. The k-meshes have 18 to 27 points.", "The Curie–Weiss temperature is much rougher than an ordering temperature, and can have the wrong sign where couplings compete.", "A coupling's neighbours are the number of such pairs that an atom of its first site has, on average.", "With the same couplings, quantum spins S would have mean-field and Curie–Weiss temperatures (S + 1)/S times as large as these classical ones.", "With a U the couplings and magnons may still be too strong. Classical spins order too low, which can hide that in the temperature.", "The remaining notes are on the crystal's structure and ground state.", "In our tests on five chlorides and bromides, the gap in r²SCAN with a U was up to 1.5 eV too narrow.", "r²SCAN+U+rVV10 can choose the wrong magnetic order, or give one to a crystal that really has none."], "caution": "Some of these results are doubtful; see the notes after them.", "values": {"neel_temperature_K": null, "mean_field_temperature_K": null, "curie_weiss_temperature_K": 2.0, "model_keeps_the_order": null, "magnon_bandwidth_meV": null, "mean_spins_with_what_they_induce_μB": {"Mn": 5.0}, "chief_couplings": [{"pair": "Mn–Mn", "distance_Å": 3.9, "neighbours": 4, "spins": "parallel", "J_meV": 0.62}, {"pair": "Mn–Mn", "distance_Å": 7.72, "neighbours": 2, "spins": "opposed", "J_meV": -0.18}, {"pair": "Mn–Mn", "distance_Å": 7.72, "neighbours": 4, "spins": "opposed", "J_meV": -0.13}, {"pair": "Mn–Mn", "distance_Å": 7.81, "neighbours": 4, "spins": "parallel", "J_meV": -0.27}]}, "structure": {"cell": {"a": 7.806, "c": 18.801}, "sites": [["Mn", "9d", 0.5, 0, 0.5], ["Ge", "3b", 0, 0, 0.5], ["Br", "6c", 0, 0, 0.2469], ["Br", "18h", 0.1615, 0.8385, 0.0848]], "relaxed_in": "r²SCAN+U+rVV10 (U = 1.7 eV on Mn)", "starting_structure": "a calculated one from the Alexandria database"}, "ground_state": {"method": "r²SCAN+U+rVV10", "program": "dft", "energy_above_hull_meV_per_atom": 7, "magnetic_order": "antiferromagnetic"}, "notes_on_the_results": {"notes": ["They are fitted to E = −Σ J e·e over pairs of unit vectors, so a positive J favours parallel spins. There are 7 couplings, out to 7.8 Å, which take in those of longer bonds. Of the couplings, 3 are too small to tell from none, and taken as none. The fit misses the energies by 0.09 meV per spin, where those energies span 2.5 meV per spin. So large a misfit could hide weak couplings that matter, so the results are rough.", "All of one atom's couplings add up to: Mn +2.28 meV. In such a sum each counts as positive where it favours this order. In the model, parallel spins lie 0.88 meV per spin above this order, with the structure held.", "Cooled in UppASD, the model ends in a spiral or canted state, 0.02 meV per spin below this order. That gain is 1.8% of the cooled state's energy. In that state the Mn–Mn pairs at 3.90 Å that are parallel in this order have a mean cosine of +0.88, and the Mn–Mn pairs at 7.81 Å that are parallel in this order have a mean cosine of +0.57. The gain is under twice what the fit misses its own energies by, so it doesn't show which state is really lower.", "In a classical Monte Carlo (UppASD) the cooled state orders at 3.9 K, against 8.9 K in mean field. Since that state isn't the collinear order that was calculated, neither of its temperatures is given as a value. In one direction the order has next to no stiffness, so the Monte Carlo's figure depends much on the shape of the sample that was simulated, and isn't given as a value.", "The remaining notes are on the crystal's structure and ground state.", "The crystal's relaxation began in space group C2/m with 12 atoms in the primitive cell, and ended within 0.03 Å of the higher symmetry of space group R-3m."]}, "run_times": {"this_property": ["r²SCAN+U+rVV10 single point, 13 runs (spin-polarised): from 11 s to 30 s (both of those: 24 atoms, 18 k-points) on 16 vCPUs (Intel Xeon), summing to 3.9 min.", "r²SCAN+U+rVV10 single point (12 atoms, 3×3×3 k-mesh, spin-polarised): 24 s on 4 vCPUs (Intel Xeon).", "UppASD, classical Heisenberg Monte Carlo temperature scan with the model's ground state (6 spins and 42 couplings per cell, supercells of some thousands of spins): 29 s on 16 vCPUs (AMD EPYC).", "Together these used 71 vCPU-minutes."]}}